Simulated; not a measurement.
{"formula": "SmScO3", "space_group": "Pnma", "property": "band gap under pressure", "method": {"name": "r²SCAN, from cells of slightly less and more volume with the shape and atoms relaxed, at 0 K", "program": "our DFT code", "known_error": "In our tests of r²SCAN on nine mostly stiff crystals without moments, the gap's dE/d ln V was on average 1.0 eV from the measured one and its dE/dP 7 meV per GPa, though a soft crystal's error per GPa can be many times that; none of those tests used our PAW files with 4f in the core."}, "notes": ["With 4f held in the core, the band edges are those of the other electrons, and the real crystal may have a 4f level between them.", "The remaining notes are on the crystal's structure and ground state.", "Sm is calculated as trivalent, with its 4f electrons held in the core, so their moment and levels are left out. Its PAW file is pslibrary's, regenerated with an added f projector that was set by agreement with VASP.", "Sm's empty 4f level may really lie below the conduction band, and narrow the gap.", "The gap in r²SCAN is usually too narrow, unless a real 4f level lies inside it."], "caution": "The crystal's structure or ground state is in some doubt; see the notes after the results.", "values": {"gap_slope_with_pressure_meV_per_GPa": 11.0, "gap_slope_with_log_volume_eV": -1.94, "least_direct_gap_slope_with_log_volume_eV": -1.94, "hydrostatic_bulk_modulus_GPa": 177}, "structure": {"cell": {"a": 5.774, "b": 7.966, "c": 5.513}, "sites": [["Sm", "4c", 0.0603, 0.25, 0.4825], ["Sc", "4a", 0, 0, 0], ["O", "4c", 0.4542, 0.25, 0.6167], ["O", "8d", 0.1971, 0.5612, 0.6952]], "relaxed_in": "r²SCAN", "starting_structure": "a measured one from the Crystallography Open Database"}, "ground_state": {"method": "r²SCAN", "program": "our DFT code", "energy_above_hull_meV_per_atom": 0, "band_gap_eV": 4.99, "magnetic_order_without_4f_moments": "none"}, "notes_on_the_results": {"notes": ["With 2% less and more volume (steps of 0.02 in ln V), and the shape and atoms relaxed, the pressure changes by +3.69 and −3.37 GPa, which is a bulk modulus of 177 GPa. Each 1% of volume changes a by 0.27%, b by 0.42% and c by 0.31%.", "The r²SCAN gap changes by +38 meV when squeezed and by −40 meV when stretched, so dE/d ln V is −1.94 eV and dE/dP is 11.0 meV per GPa.", "The gap stays direct, so the least direct gap has nearly the same slope.", "The remaining notes are on the crystal's structure and ground state.", "Learned potentials relaxed some other structures of this formula and put them higher, and DFT didn't calculate them, so one may still be lower."]}, "run_times": {"this_property": ["Our DFT code, r²SCAN relaxation in a fixed cell, 8 runs (20 atoms, 150 k-points): from 11 s (2 steps) to 24 s (4 steps) on 16 vCPUs (AMD EPYC), summing to 2.2 min.", "Our DFT code, r²SCAN single point with band energies, 3 runs (20 atoms, 36 k-points): from 8 s (bands at 44 k-points) to 10 s (bands at 47 k-points) on 16 vCPUs (AMD EPYC), summing to 26 s.", "Together these used 42 vCPU-minutes."]}}